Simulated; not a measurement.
{"formula": "V2Ru5Ir", "space_group": "Cm", "property": "relaxed structure and formation energy", "method": {"name": "r²SCAN", "program": "dft", "known_error": "On alloys and other crystals with few anions or none in our tests, it missed measured formation enthalpies by 0.05 eV per atom and volumes by 1.5% on average. Its competing phases and elements may have used any of our builds. Put on one zero, their energies agreed within 0.13 meV per atom in nine of ten, but about one magnetic run in fifty ended in another state."}, "notes": ["A learned potential took the relaxation's first steps, and DFT finished it. No distortion of lower symmetry was looked for, except any that an order of spins or orbitals brings, so the crystal may be unstable against one.", "The values with spin–orbit coupling rest on a further run, with no atom moved. All the others leave it out.", "The hull is built from a list of measured and predicted phases of these elements, in the same method. Most of those were relaxed by a learned potential and then loosely by DFT, which in a few left the potential's cell as it was.", "In our tests the cohesive energies of 22 transition metals missed by 0.4 eV per atom on average, and a compound carries its elements' errors in proportion.", "The states at the Fermi level are averaged over about 0.1 eV.", "A label such as V1 counts that element's sites, in the structure's order.", "The formation energy is relative to bcc V, hcp Ru and fcc Ir.", "Our list of phases has no other structure of this formula, so none was compared."], "structure": {"cell": {"a": 8.565, "b": 5.431, "c": 6.294, "beta": 132.53}, "sites": [["V", "2a", 0, 0, 0], ["V", "2a", 0.4451, 0, 0.3632], ["Ru", "2a", 0.5156, 0, 0.0182], ["Ru", "4b", 0.1851, 0.2484, 0.8605], ["Ru", "4b", 0.2613, 0.2485, 0.5065], ["Ir", "2a", 0.9316, 0, 0.3491]], "relaxed_in": "r²SCAN", "before_relaxation": {"source": "a calculated one from the Alexandria database", "space_group": "Cm", "cell": {"a": 8.646, "b": 5.474, "c": 6.351, "beta": 132.59}, "sites": [["V", "2a", 0, 0, 0], ["V", "2a", 0.4404, 0, 0.3579], ["Ru", "2a", 0.5127, 0, 0.0149], ["Ru", "4b", 0.1825, 0.2488, 0.8571], ["Ru", "4b", 0.2587, 0.2488, 0.5034], ["Ir", "2a", 0.9293, 0, 0.3462]]}}, "values": {"formation_energy_eV_per_atom": -0.238, "energy_above_hull_meV_per_atom": 17, "cohesive_energy_eV_per_atom": 6.23, "band_gap_eV": 0.0, "states_at_fermi_level_per_eV_per_atom": 0.83, "unenhanced_sommerfeld_coefficient_mJ_per_K2_per_mol_of_atoms": 1.95, "density_g_per_cm3": 12.3, "volume_Å3_per_atom": 13.49, "magnetic_order": "none", "formation_energy_with_spin_orbit_eV_per_atom": -0.239, "band_gap_with_spin_orbit_eV": 0.0, "states_at_fermi_level_with_spin_orbit_per_eV_per_atom": 0.83, "dimensions_of_bonding": 3, "is_polar": true, "nearest_neighbours_Å": {"V–Ru": 2.59, "V–Ir": 2.63}, "neighbours": {"V1": "10 Ru at 2.59 to 2.72 Å, 1 Ir at 2.63 Å and 1 V at 2.82 Å [anticuboctahedron]", "V2": "9 Ru at 2.59 to 2.70 Å, 2 Ir at 2.72 Å and 1 V at 2.82 Å [anticuboctahedron]", "Ru1": "3 V (1 at 2.62 and 2 at 2.72 Å), 8 Ru at 2.63 to 2.73 Å and 1 Ir at 2.65 Å [anticuboctahedron]", "Ru2": "4 V at 2.59 to 2.70 Å, 6 Ru at 2.63 to 2.73 Å and 2 Ir at 2.65 and 2.73 Å [anticuboctahedron]", "Ru3": "4 V at 2.59 to 2.71 Å, 2 Ir at 2.63 and 2.64 Å and 6 Ru at 2.64 to 2.73 Å [anticuboctahedron]", "Ir": "3 V (1 at 2.63 and 2 at 2.72 Å) and 9 Ru at 2.63 to 2.73 Å [anticuboctahedron]"}, "lowest_mixture_of_other_formulas": [{"formula": "V3Ru5", "space_group": "Pbam", "share_of_atoms": 0.5, "formation_energy_eV_per_atom": -0.29, "structure_is_by_analogy": true}, {"formula": "VRuIr2", "space_group": "Amm2", "share_of_atoms": 0.25, "formation_energy_eV_per_atom": -0.437, "structure_is_from": "OQMD"}, {"formula": "Ru", "share_of_atoms": 0.25}], "energy_above_that_mixture_meV_per_atom": 17}, "notes_on_the_results": {"notes": ["The relaxed crystal is itself among the listed phases, one from Alexandria.", "No lower state came from starting with parallel or opposed spins."]}, "run_times": {"relaxation_and_ground_state": ["The learned potential PET-OMat, first guess at the structure, which DFT may not use (8 atoms): 10 s on 4 vCPUs (AMD EPYC).", "r²SCAN single point, 7 runs (8 atoms): from 23 s (320 k-points, light settings) to 56 s (320 k-points, spin-polarised, light settings) on 4 vCPUs (Intel Xeon), summing to 4.7 min.", "r²SCAN single point, 5 runs: from 29 s (8 atoms, 810 k-points) to 53 s (16 atoms, 160 k-points, spin-polarised, light settings) on 16 vCPUs (Intel Xeon), summing to 3.1 min.", "r²SCAN relaxation, 2 runs (8 atoms): 11 s (360 k-points, 5 steps) and 38 s (810 k-points, 4 steps) on 16 vCPUs.", "r²SCAN single point with band energies (8 atoms, 448 k-points, bands at 531 k-points): 29 s on 16 vCPUs (Intel Xeon).", "r²SCAN single point with density of states (8 atoms, 180 k-points, 1,440-point k-mesh for the density of states): 27 s on 16 vCPUs (Intel Xeon).", "r²SCAN+SOC single point with density of states (8 atoms, 180 k-points, 1,440-point k-mesh for the density of states): 51 s on 16 vCPUs (Intel Xeon).", "Together these used 1.9 vCPU-hours."]}}